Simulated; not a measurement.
{"formula": "CdSbS2Br", "space_group": "C2/m", "property": "surface energy and band edges", "of": {"face": "(0 0 1)", "terminations": ["S, with Sb at 0.53 Å beneath it as cut", "Br, with Cd at 0.73 Å beneath it as cut"]}, "method": {"name": "r²SCAN on a slab, with HSE06 for the band edges that are marked so", "program": "our DFT code", "known_error": "In our tests on ten faces, ionisation energies were on average 0.4 eV off in HSE06 and 0.8 in r²SCAN, and up to 1.1 and 1.7 too low (MgO), and seven faces' affinities 0.3 and 0.4 eV off on average, and up to 0.9 and 1.2; the surface energy is untested."}, "notes": ["Layers, chains or molecules can stay where the learned potential left them, with forces under the limit, so the outer atoms' moves are unsure.", "The cut breaks 3.9 Cd–S (2.76 Å) bonds per nm², for the two new faces together.", "The slab's two sides differ, so its energy and stress are their means, and any pair of numbers is in the order of the terminations.", "The slab is bare and stoichiometric. A learned potential (PET-OMat) chose its cut and starting positions, from which r²SCAN relaxed it, with its middle held. A reconstruction may have been missed.", "The values leave out spin–orbit coupling.", "The remaining notes are on the crystal's structure and ground state.", "The gap in r²SCAN is typically 20 to 30% too narrow, by our tests."], "structure": {"cell": {"a": 13.068, "b": 3.941, "c": 9.822, "beta": 91.62}, "sites": [["Cd", "2a", 0, 0, 0], ["Cd", "2c", 0, 0, 0.5], ["Sb", "4i", 0.2886, 0, 0.1847], ["S", "4i", 0.0839, 0, 0.7609], ["S", "4i", 0.3548, 0, 0.9505], ["Br", "4i", 0.3662, 0, 0.5741]], "relaxed_in": "r²SCAN", "starting_structure": "a measured one from the Crystallography Open Database", "slab": {"atoms": 30, "thickness_A": 29.5, "surface_cell": {"a": 3.94, "b": 6.82, "gamma": 106.8}}}, "values": {"mean_surface_energy_J_per_m2": 0.16, "ionisation_energy_eV": [5.71, 6.97], "electron_affinity_eV": [3.84, 5.1], "ionisation_energy_hse06_eV": [5.99, 7.3], "electron_affinity_hse06_eV": [3.69, 5.0], "mean_tensile_surface_stress_averaged_over_directions_N_per_m": 0.3, "outer_atoms_move_out_from_slab_middle_A": [{"S": 0.05}, {"Br": 0.27}]}, "ground_state": {"method": "r²SCAN", "program": "our DFT code", "energy_above_hull_meV_per_atom": 0, "magnetic_order": "none"}, "repeats": [{"of": "a slab", "report": ["VASP repeated this slab, with its atoms where our DFT code left them. Its figures, with our DFT code's in brackets, are: surface energy 0.16 J/m² (0.16 J/m²); surface stress 0.3 N/m (0.3 N/m); ionisation energy 5.70 and 6.95 eV (5.71 and 6.97 eV); electron affinity 3.84 and 5.09 eV (3.84 and 5.10 eV); ionisation energy in HSE06 5.99 and 7.30 eV (5.99 and 7.30 eV); electron affinity in HSE06 3.68 and 4.99 eV (3.69 and 5.00 eV).", "Its runs were for 2 slabs together."]}], "run_times": {"this_property": ["The learned potential PET-OMat, first guess at the structure, which DFT may not use (10 atoms): 11 s on 4 vCPUs (AMD EPYC).", "The learned potential PET-OMat, screening and relaxations of candidate slabs, 3 runs (at most 128 atoms): from 39 s (1 face) to 5.8 min (16 faces) on 16 vCPUs (AMD EPYC), summing to 7.2 min.", "Our DFT code, r²SCAN single point, 5 runs (cell with vacuum): from 9 s (30 atoms, 18 k-points) to 33 s (50 atoms, 12 k-points) on 16 vCPUs (AMD EPYC), summing to 96 s.", "Our DFT code, r²SCAN single point, 8 runs: from 10 s (10 atoms, 54 k-points) to 27 s (20 atoms, 18 k-points, cell with vacuum) on 4 vCPUs (AMD EPYC), summing to 2.4 min.", "Our DFT code, r²SCAN relaxation in a fixed cell, 6 runs (cell with vacuum): from 20 s (30 atoms, 5 k-points, 6 steps) to 33 s (30 atoms, 15 k-points, 4 steps) on 16 vCPUs (AMD EPYC), summing to 2.5 min.", "Our DFT code, r²SCAN single point with band energies, 3 runs (cell with vacuum): from 29 s (30 atoms, 18 k-points, bands at 21 k-points) to 64 s (50 atoms, 12 k-points, bands at 21 k-points) on 16 vCPUs (AMD EPYC), summing to 2.4 min.", "Our DFT code, r²SCAN single point with band energies, 2 runs (10 atoms, bands at 1 k-point): 7 s (36 k-points) and 9 s (48 k-points) on 4 vCPUs (AMD EPYC).", "Our DFT code, HSE06 single point with band energies (10 atoms, 48 k-points, bands at 3 k-points): 43 s on 16 vCPUs (AMD EPYC).", "Our DFT code, HSE06 single point, 3 runs (cell with vacuum): from 37 s (20 atoms, 8 k-points) to 45 s (30 atoms, 4 k-points) on 16 vCPUs (AMD EPYC), summing to 2.1 min.", "Together these used 4.6 vCPU-hours.", "These runs were for 3 cuts of its faces together."]}}